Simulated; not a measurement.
{"material": "amorphous SiO₂/largely crystalline HfO₂ with an oxide layer of 50% Ca and 50% Pr", "family": "dipole layers between amorphous silica and largely crystalline hafnia", "design": {"dopant": "Pr", "codopant": "Ca", "share": 50}, "added_cations_1e14_per_cm2": {"Ca": 3.63, "Pr": 3.63}, "method": "Learned potentials made this structure. NEP89 quenched the two films, and PET-MAD relaxed them, and then, with every mass set to 25 u, melted the middle of the stack at 5000 K, held it at 3200 K for 4.5 ps, cooled it to 1400 K in 9 ps and then to 100 K, and relaxed it. r²SCAN in our DFT code at 500 eV (PAW, Γ point, dipole correction) then relaxed it for up to 12 steps, towards 0.12 eV/Å. Atoms tagged 0 stayed where the potentials put them, and those tagged 2 moved as one body. The undoped stacks' and crystalline oxides' values were calculated beforehand in our DFT code, with the same PAW files. A threshold shift is the vacuum step of a blank, which is the same stack with a layer of HfO₂, less this stack's. The learned potential is poor for open 4f shells, so it melted La in place of Pr, and only the DFT relaxation tells the two apart. There Pr is trivalent, with its 4f electrons held in the core, so their levels are left out of the gap.", "check_against_measurements": "This method missed its check: for six elements, differences between mean shifts were 0.32 V off, where 0.25 was allowed and predicting no change gives 0.44. That supports a large change's direction, and not its size. The other quantities are unchecked. No measured shift was compared for Ca. No measured shift was compared for Pr.", "limits": "There is no silicon channel, gate metal or fixed charge, and the layer was put at the interface by hand. The potentials have no explicit long-range electrostatics. PET-MAD's energies favour large dipoles more than r²SCAN's do, so it probably exaggerates differences between layers. The slab's free faces can set its gap. The melt's height is fixed by an assumed volume for each oxide, which the added thickness mostly repeats.", "note": "This is one small glass. Its step scatters from glass to glass by 0.6 to 1.2 V, depending on the layer, so only the mean of many is a prediction. A state's shares are as our DFT code divides it among the atoms, and another division would give other shares.", "caution": "Some of these results are doubtful; see the notes after them.", "zero_of_the_shifts": "The blank only adds HfO₂ to HfO₂, which should shift nothing, yet its vacuum step lies 0.26 ± 0.05 V from that of the stack with no layer, for an unknown cause. So the zero of these shifts is unsure by about that much, and those from the blank were mostly more negative than the measured ones.", "threshold_shift_of_all_cells_V": {"mean": -0.807, "standard_error": 0.086, "cells": 125, "mean_from_the_stack_with_no_layer": -0.549}, "r2SCAN": {"vacuum_step_hafnia_less_silica_eV": 1.047, "slab_gap_eV": 3.11, "highest_filled_state_shares": {"Si": 0.0, "O": 0.95, "Hf": 0.05, "Ca": 0.0, "Pr": 0.0}, "lowest_empty_state_shares": {"Si": 0.21, "O": 0.64, "Hf": 0.01, "Ca": 0.03, "Pr": 0.11}, "threshold_shift_V": -3.069, "largest_force_left_eV_per_angstrom": 0.859, "dopants": {"Ca": {"effective_coordination_number": 4.82, "oxygen_bond_angstrom": 2.302, "share_of_its_oxygens_on_Si": 0.47, "share_of_its_oxygens_on_Hf": 0.59}, "Pr": {"effective_coordination_number": 5.18, "oxygen_bond_angstrom": 2.384, "share_of_its_oxygens_on_Si": 0.53, "share_of_its_oxygens_on_Hf": 0.68}}, "Si_O_Si_bridges": 42, "oxygens_on_one_Si": 13, "O_O_bonds": 0}, "structure_from_the_learned_potentials": {"cell_angstrom": [10.5, 10.5, 29.0], "elements": "Si O O Si O O Si O O O O O O O O O O O Si Si O Si O O O O Si Si O O Si O O Si Si O Si O Si Si O O O O Si Si O O O O O O O Si Si O O O Si Si Si O O Si O O O Si O O O Si O Hf Hf O Hf O O O Hf O O Hf O O O O O O Hf Hf Hf O O O O Hf O Hf Hf O O Hf Hf O O Hf O Hf Hf O Hf O Hf O Hf O O O O O Hf O O Hf O O O Hf O O O O O O O O O O O Hf O Hf O O Ca Ca O O Ca Pr O Pr Ca O O Pr Pr O O O", "tags": "110110010111001001101111011001000100010100000111100100100011011010001010111222122112212221121211222211121221122221121111221122121121211221221112111111111111111111", "positions_angstrom": [[5.689, 9.647, 10.566], [3.749, 6.376, 10.039], [6.627, 9.704, 5.414], [4.586, 0.525, 13.068], [9.16, 8.985, 17.334], [6.718, 4.893, 7.608], [4.509, 2.993, 8.321], [5.888, 2.925, 9.195], [7.6, 8.615, 7.706], [3.593, 1.418, 12.052], [6.072, 5.72, 11.697], [6.815, 0.068, 9.744], [5.556, 5.339, 5.27], [1.045, 4.351, 5.931], [4.208, 9.753, 9.885], [8.348, 3.036, 8.271], [1.243, 9.675, 5.545], [7.703, 4.66, 10.097], [10.225, 6.029, 11.112], [0.204, 8.68, 6.321], [3.704, 6.189, 12.672], [10.009, 10.124, 13.988], [5.543, 10.058, 12.085], [10.222, 7.078, 9.857], [4.457, 6.346, 7.39], [3.503, 9.954, 13.677], [4.476, 5.559, 11.395], [7.862, 9.688, 6.49], [9.864, 2.401, 6.234], [8.806, 5.903, 11.956], [4.021, 10.445, 8.43], [7.293, 3.114, 5.823], [2.915, 6.08, 5.297], [0.586, 3.171, 9.896], [3.371, 5.82, 8.453], [4.822, 3.277, 6.741], [7.117, 3.914, 8.851], [7.06, 8.071, 15.97], [1.555, 5.878, 6.187], [7.504, 4.898, 11.707], [3.652, 4.265, 8.87], [3.831, 10.454, 5.31], [1.917, 5.953, 7.768], [3.85, 1.557, 8.52], [6.113, 4.17, 6.269], [3.118, 2.999, 11.991], [6.511, 8.274, 10.176], [0.723, 6.549, 12.273], [9.279, 0.533, 12.858], [1.891, 1.73, 6.163], [5.171, 9.845, 7.449], [1.884, 2.79, 10.885], [8.015, 0.734, 6.979], [0.844, 2.901, 6.667], [8.216, 9.204, 16.001], [9.223, 9.119, 5.813], [2.683, 10.059, 7.595], [0.941, 3.118, 8.281], [0.022, 8.63, 9.496], [7.597, 9.126, 9.259], [2.395, 0.167, 6.108], [0.154, 4.648, 10.382], [7.895, 0.245, 15.68], [8.362, 2.306, 6.8], [1.177, 9.229, 10.435], [4.749, 7.971, 5.391], [0.517, 7.113, 5.929], [4.431, 6.442, 5.776], [9.077, 9.364, 9.831], [0.293, 8.938, 7.928], [10.054, 2.02, 10.321], [5.069, 9.499, 5.85], [7.421, 10.313, 19.178], [3.713, 0.64, 18.348], [8.705, 4.122, 18.064], [3.65, 9.175, 21.91], [4.768, 7.427, 22.199], [6.133, 0.424, 23.671], [9.927, 0.38, 20.022], [3.649, 5.68, 21.911], [4.765, 0.426, 22.196], [10.494, 5.311, 17.696], [10.365, 3.811, 15.201], [7.431, 9.169, 23.3], [3.65, 2.178, 21.909], [7.567, 4.097, 19.648], [8.901, 5.673, 21.911], [6.177, 2.17, 21.713], [8.575, 0.42, 23.722], [7.524, 3.028, 16.907], [0.729, 5.71, 19.594], [2.183, 9.174, 23.304], [3.848, 4.17, 18.479], [3.326, 3.928, 23.723], [8.072, 5.53, 14.952], [4.942, 4.211, 20.096], [8.575, 3.918, 23.72], [4.765, 3.929, 22.197], [8.58, 7.422, 23.728], [7.428, 2.169, 23.297], [2.115, 10.342, 15.184], [4.878, 0.389, 20.08], [2.534, 5.872, 18.821], [2.18, 2.176, 23.299], [6.489, 6.09, 16.014], [0.884, 3.926, 23.673], [8.902, 9.169, 21.91], [9.028, 9.102, 19.281], [7.651, 5.806, 17.713], [10.019, 7.421, 22.202], [10.015, 3.921, 22.197], [0.931, 9.165, 21.72], [7.43, 5.67, 23.3], [10.235, 7.402, 19.955], [5.88, 9.108, 19.617], [3.332, 7.428, 23.73], [0.592, 1.98, 19.439], [4.587, 9.342, 18.026], [7.468, 7.73, 19.584], [2.025, 3.307, 18.658], [6.179, 9.168, 21.716], [6.138, 7.422, 23.673], [1.165, 3.981, 16.677], [5.166, 5.65, 17.824], [6.134, 3.924, 23.671], [2.18, 5.677, 23.303], [10.223, 2.593, 17.698], [0.927, 2.17, 21.715], [4.783, 2.34, 18.147], [3.622, 5.118, 14.676], [6.178, 5.672, 21.715], [5.485, 4.488, 15.012], [0.928, 5.67, 21.717], [10.24, 3.953, 20.034], [0.22, 0.652, 15.063], [3.326, 0.428, 23.721], [8.9, 2.169, 21.907], [1.922, 0.578, 19.001], [0.889, 7.421, 23.678], [0.884, 0.426, 23.672], [1.9, 8.704, 16.034], [6.43, 5.836, 19.522], [4.96, 7.324, 20.058], [10.016, 0.42, 22.198], [7.669, 3.502, 12.46], [3.29, 0.89, 16.338], [5.173, 2.434, 15.9], [0.846, 0.686, 11.547], [2.778, 3.568, 13.435], [0.906, 9.546, 13.289], [6.618, 2.005, 19.537], [2.424, 8.115, 12.197], [4.49, 6.794, 15.446], [10.073, 6.24, 14.637], [8.068, 1.624, 11.27], [9.27, 8.824, 14.669], [3.253, 3.897, 16.384], [3.363, 7.478, 17.29], [8.533, 2.399, 14.979], [1.77, 5.714, 15.514], [5.504, 1.391, 13.977], [4.233, 3.959, 11.312]]}, "structure_after_r2SCAN": {"cell_angstrom": [10.5, 10.5, 29.0], "elements": "Si O O Si O O Si O O O O O O O O O O O Si Si O Si O O O O Si Si O O Si O O Si Si O Si O Si Si O O O O Si Si O O O O O O O Si Si O O O Si Si Si O O Si O O O Si O O O Si O Hf Hf O Hf O O O Hf O O Hf O O O O O O Hf Hf Hf O O O O Hf O Hf Hf O O Hf Hf O O Hf O Hf Hf O Hf O Hf O Hf O O O O O Hf O O Hf O O O Hf O O O O O O O O O O O Hf O Hf O O Ca Ca O O Ca Pr O Pr Ca O O Pr Pr O O O", "tags": "110110010111001001101111011001000100010100000111100100100011011010001010111222122112212221121211222211121221122221121111221122121121211221221112111111111111111111", "positions_angstrom": [[5.645, 9.64, 10.616], [3.719, 6.452, 9.936], [6.627, 9.704, 5.414], [4.49, 0.605, 13.04], [8.584, 9.19, 17.021], [6.718, 4.893, 7.608], [4.509, 2.993, 8.321], [5.902, 2.887, 9.154], [7.6, 8.615, 7.706], [3.801, 1.566, 11.887], [5.9, 5.855, 11.617], [6.752, 0.076, 9.751], [5.556, 5.339, 5.27], [1.045, 4.351, 5.931], [4.195, 9.74, 9.869], [8.348, 3.036, 8.271], [1.243, 9.675, 5.545], [7.577, 4.547, 10.199], [10.114, 6.051, 10.998], [0.204, 8.68, 6.321], [3.391, 6.284, 12.46], [9.422, 10.356, 13.887], [5.405, 9.998, 12.138], [10.054, 7.046, 9.708], [4.457, 6.346, 7.39], [3.182, 10.228, 13.541], [4.315, 5.657, 11.312], [7.862, 9.688, 6.49], [9.864, 2.401, 6.234], [8.677, 5.95, 11.825], [4.021, 10.445, 8.43], [7.293, 3.114, 5.823], [2.915, 6.08, 5.297], [0.52, 3.179, 9.877], [3.371, 5.82, 8.453], [4.822, 3.277, 6.741], [7.117, 3.914, 8.851], [6.509, 8.372, 15.483], [1.555, 5.878, 6.187], [7.292, 5.008, 11.808], [3.652, 4.265, 8.87], [3.831, 10.454, 5.31], [1.917, 5.953, 7.768], [3.85, 1.557, 8.52], [6.113, 4.17, 6.269], [3.032, 3.008, 11.875], [6.508, 8.29, 10.202], [0.513, 6.668, 12.172], [8.87, 0.514, 12.485], [1.891, 1.73, 6.163], [5.171, 9.845, 7.449], [1.793, 2.673, 10.808], [8.015, 0.734, 6.979], [0.844, 2.901, 6.667], [7.854, 9.234, 15.574], [9.223, 9.119, 5.813], [2.683, 10.059, 7.595], [0.941, 3.118, 8.281], [-0.031, 8.589, 9.471], [7.564, 9.154, 9.271], [2.395, 0.167, 6.108], [0.164, 4.683, 10.349], [7.967, 0.221, 14.871], [8.362, 2.306, 6.8], [1.111, 9.135, 10.447], [4.749, 7.971, 5.391], [0.517, 7.113, 5.929], [4.431, 6.442, 5.776], [9.067, 9.405, 9.788], [0.293, 8.938, 7.928], [9.866, 2.144, 10.241], [5.069, 9.499, 5.85], [6.76, 10.66, 18.737], [3.088, 0.984, 17.922], [8.023, 4.455, 17.73], [2.891, 9.56, 21.473], [4.008, 7.811, 21.762], [5.373, 0.808, 23.234], [9.23, 0.779, 19.579], [2.889, 6.065, 21.474], [4.006, 0.81, 21.759], [9.764, 5.686, 17.266], [9.814, 4.128, 14.781], [6.672, 9.554, 22.863], [2.891, 2.562, 21.472], [6.819, 4.496, 19.254], [8.141, 6.057, 21.474], [5.417, 2.554, 21.276], [7.816, 0.804, 23.285], [6.89, 3.189, 16.643], [0.041, 6.069, 19.161], [1.423, 9.558, 22.867], [3.12, 4.572, 18.124], [2.567, 4.312, 23.286], [7.311, 5.865, 14.212], [4.221, 4.621, 19.701], [7.816, 4.303, 23.284], [4.006, 4.313, 21.76], [7.821, 7.806, 23.291], [6.668, 2.554, 22.86], [1.595, 10.743, 14.883], [4.188, 0.741, 19.655], [1.836, 6.343, 18.394], [1.42, 2.56, 22.862], [5.887, 6.39, 15.481], [0.124, 4.311, 23.236], [8.143, 9.554, 21.473], [8.349, 9.446, 18.939], [6.976, 6.081, 17.182], [9.26, 7.806, 21.765], [9.256, 4.306, 21.76], [0.172, 9.549, 21.282], [6.671, 6.055, 22.863], [9.513, 7.743, 19.545], [5.213, 9.479, 19.197], [2.572, 7.813, 23.293], [-0.116, 2.386, 19.077], [4.014, 9.746, 17.556], [6.769, 8.057, 19.166], [1.214, 3.924, 18.423], [5.419, 9.552, 21.278], [5.379, 7.806, 23.236], [0.493, 4.35, 16.345], [4.473, 5.977, 17.404], [5.374, 4.309, 23.234], [1.42, 6.061, 22.866], [9.587, 2.954, 17.242], [0.167, 2.554, 21.278], [4.071, 2.736, 17.84], [2.998, 5.34, 14.395], [5.418, 6.056, 21.278], [4.857, 4.755, 14.73], [0.169, 6.054, 21.28], [9.426, 4.339, 19.583], [-0.235, 1.065, 14.713], [2.567, 0.812, 23.284], [8.14, 2.553, 21.47], [1.303, 1.141, 18.595], [0.129, 7.805, 23.241], [0.125, 0.81, 23.235], [1.424, 9.275, 15.997], [5.7, 6.215, 19.108], [4.218, 7.715, 19.574], [9.257, 0.805, 21.76], [7.419, 3.593, 12.544], [2.765, 1.383, 15.932], [4.606, 2.779, 15.633], [0.365, 0.584, 11.398], [2.492, 3.575, 13.27], [0.479, 9.75, 13.245], [5.944, 2.365, 19.143], [2.182, 8.293, 12.404], [3.859, 7.124, 14.956], [9.534, 6.43, 14.196], [7.807, 1.872, 11.111], [9.031, 8.756, 14.428], [2.555, 4.195, 16.092], [2.879, 7.828, 16.962], [8.079, 2.582, 14.778], [1.195, 6.087, 15.143], [5.389, 1.407, 14.044], [4.099, 4.062, 11.256]]}, "notes_on_the_results": {"known_limit": "Where our DFT code holds a lanthanide's 4f shell in the core, it uses pslibrary's PAW files with an added f projector. That projector was set by agreement with VASP, so a repeat in VASP isn't wholly independent. "}, "run_times": ["melt and quench of 2 cells with the learned potential PET-MAD, 64 runs (162 atoms): 2,072 to 5,404 s each on 4 vCPUs (AMD EPYC, Intel Xeon).", "r²SCAN relaxation in our DFT code, 126 runs (162 atoms): 146 to 1,388 s each on 16 vCPUs (AMD EPYC, Intel Xeon).", "HSE06 single point in our DFT code, 4 runs (162 atoms): 453 to 1,267 s each on 16 vCPUs (AMD EPYC, Intel Xeon)."]}